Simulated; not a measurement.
{"formula": "SrYRh2", "space_group": "P4/mmm", "property": "plasma frequency and Fermi velocity", "method": {"name": "r²SCAN", "program": "The DFT code and BoltzTraP2 26.3.1", "known_error": "In our tests on 28 metals, its plasma frequencies missed the measured ones by 13% in the median and were mostly too high, most of all in the magnets Fe and FeSn, at 1.7 and 2.6 times the measured."}, "notes": ["BoltzTraP2 interpolated the bands from 550 irreducible k-points. The sums over the Fermi surface are at 300 K, without spin–orbit coupling. The plasma frequency is Drude's, unscreened. All electrons are taken to have one mean free path λ, which isn't calculated. Correlations that make electrons heavier are left out."], "values": {"plasma_frequency_eV": 5.48, "rms_fermi_velocity_1e5_m_per_s": 7.85, "resistivity_times_mean_free_path_1e-16_ohm_m2": 13.2, "lowest_plasma_frequency_eV": 5.17, "highest_plasma_frequency_eV": 5.63, "resistivity_times_mean_free_path_along_best_axis_1e-16_ohm_m2": 12.8, "resistivity_times_mean_free_path_along_worst_axis_1e-16_ohm_m2": 14.1}, "structure": {"cell": {"a": 3.459, "c": 7.202}, "sites": [["Sr", "1a", 0, 0, 0], ["Y", "1b", 0, 0, 0.5], ["Rh", "2h", 0.5, 0.5, 0.2833]], "relaxed_in": "r²SCAN", "starting_structure": "a calculated one from the Alexandria database"}, "ground_state": {"method": "r²SCAN", "program": "dft", "energy_above_hull_meV_per_atom": 100, "magnetic_order": "none"}, "notes_on_the_results": {"notes": ["The plasma frequency is 5.63 eV in the ab plane and 5.17 along c, with a root mean square of 5.48. On their own k-mesh, these sums have 0.40 states per eV and atom at the Fermi level.", "The resistivity times λ is 12.8 × 10⁻¹⁶ Ω m² in the ab plane and 14.1 along c, with a harmonic mean of 13.2."]}, "run_times": {"this_property": ["r²SCAN single point with band energies, 5 runs (4 atoms, 512 k-points): from 15 s (bands at 228 k-points) to 17 s (bands at 93 k-points) on 4 vCPUs (Intel Xeon), summing to 78 s.", "BoltzTraP2, band interpolation and Boltzmann transport, 3 runs (4 atoms, 6 bands): from 10 s (93 irreducible k-points) to 17 s (550 irreducible k-points) on 4 vCPUs (AMD EPYC), summing to 37 s.", "Together these used 7.7 vCPU-minutes."]}}